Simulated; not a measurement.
{"formula": "CaEu2AsBr3", "space_group": "P4/mmm", "property": "plasma frequency and Fermi velocity", "method": {"name": "r²SCAN+rVV10", "program": "The DFT code and BoltzTraP2 26.3.1", "known_error": "In our tests on 28 metals, its plasma frequencies missed the measured ones by 13% in the median and were mostly too high, most of all in the magnets Fe and FeSn, at 1.7 and 2.6 times the measured."}, "notes": ["BoltzTraP2 interpolated the bands from 245 irreducible k-points. The sums over the Fermi surface are at 300 K, without spin–orbit coupling. The plasma frequency is Drude's, unscreened. All electrons are taken to have one mean free path λ, which isn't calculated. Correlations that make electrons heavier are left out.", "These are the figures of the magnetic order that is given, and can change much with that order.", "The remaining notes are on the crystal's structure and ground state.", "r²SCAN can make the volume of a compound of divalent Eu 5% too small."], "caution": "Some of these results are doubtful; see the notes after them.", "structure": {"cell": {"a": 6.041, "c": 6.001}, "sites": [["Ca", "1a", 0, 0, 0], ["Eu", "2e", 0, 0.5, 0.5], ["As", "1b", 0, 0, 0.5], ["Br", "1d", 0.5, 0.5, 0.5], ["Br", "2f", 0, 0.5, 0]], "relaxed_in": "r²SCAN+rVV10", "starting_structure": "a calculated one from the Open Quantum Materials Database"}, "values": {"plasma_frequency_eV": 0.39, "rms_fermi_velocity_1e5_m_per_s": 2.08, "resistivity_times_mean_free_path_1e-16_ohm_m2": 835, "lowest_plasma_frequency_eV": 0.17, "highest_plasma_frequency_eV": 0.46, "resistivity_times_mean_free_path_along_best_axis_1e-16_ohm_m2": 637, "resistivity_times_mean_free_path_along_worst_axis_1e-16_ohm_m2": null, "spin_polarisation_of_current_percent": 100}, "ground_state": {"method": "r²SCAN+rVV10", "program": "dft", "energy_above_hull_meV_per_atom": 17, "magnetic_order": "ferromagnetic", "kind_of_order_is_decided_in_this_method": false}, "notes_on_the_results": {"notes": ["The plasma frequency is 0.46 eV in the ab plane and 0.17 along c, with a root mean square of 0.39.", "The resistivity times λ is 637 × 10⁻¹⁶ Ω m² in the ab plane and 2200 along c, with a harmonic mean of 835. A product of over 999 isn't given as a value, since it is only rough, and the k-mesh's noise can make it far too low.", "The mean plasma frequency is 0.39 eV for the majority spin and 0.00 eV for the minority spin, which add in squares. In these sums the two spins have 0.04 and 0.00 states per eV and atom. With one relaxation time, the current's spin polarisation is 100%, in favour of the majority spin.", "A plasma frequency under 0.2 eV may be mostly the k-mesh's noise.", "r²SCAN+rVV10 puts europium's filled 4f states too high, so the real crystal may be a semiconductor, with no Fermi surface.", "In this method it has few carriers, whose number rests on a slight overlap of the bands, so these figures are only rough.", "The remaining notes are on the crystal's structure and ground state.", "The magnetic order is undecided, since the lowest states are too close to rank with confidence.", "r²SCAN puts europium's filled 4f states too high, which often closes a gap, and then makes its magnetic order unreliable. In that functional the crystal's electrons nearly fill whole bands, so the real one may well be a semiconductor.", "r²SCAN+rVV10 can choose the wrong magnetic order in a metal."]}, "run_times": {"this_property": ["r²SCAN+rVV10 single point with band energies, 5 runs (7 atoms, 392 k-points, spin-polarised): from 9 s (bands at 45 k-points) to 41 s (bands at 320 k-points) on 16 vCPUs, summing to 1.9 min.", "BoltzTraP2, band interpolation and Boltzmann transport, 3 runs (7 atoms, 20 bands): from 5 s (45 irreducible k-points) to 6 s (245 irreducible k-points) on 4 vCPUs (AMD EPYC), summing to 16 s.", "Together these used 31 vCPU-minutes."]}}